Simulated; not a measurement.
{"formula": "Bi2Te2O5(TeO3)2", "space_group": "P2_1/c", "property": "point defect", "of": {"defect": "Cl on O's site", "site": ["O", "4e", 0.0637, 0.6466, 0.3444]}, "method": {"name": "HSE06 supercell at one k-point, with the atoms held where r²SCAN left them after a search in PBEsol, and corrected for its size", "program": "VASP 6.6.1, with our DFT code for the band gap and the permittivities, and pydefect 0.10.1 for the correction", "known_error": "Twenty donors' levels were 0.13 eV from measured ones on average, but the eight deeper than 0.1 eV were 0.3 off and the worst 1.2."}, "notes": ["Only the nearest neighbours are listed, so longer bonds may be left out.", "In such a compound of Bi, HSE06's gap may be too wide as well as too narrow, and the levels' depths err with it.", "The remaining notes are on the crystal's structure and ground state.", "Without spin–orbit coupling, the gap in r²SCAN of a compound of Pb, Bi or Po can be far wider than the real one, as it is in PbTe and Bi₂Te₃.", "With spin–orbit coupling a gap in r²SCAN is usually too narrow, so it needn't be nearer the real one than the gap without."], "caution": "Some of these results are doubtful; see the notes after them.", "structure": {"cell": {"a": 7.019, "b": 8.015, "c": 19.64, "beta": 105.76}, "sites": [["Bi", "4e", 0.143, 0.1183, 0.0778], ["Bi", "4e", 0.347, 0.6106, 0.915], ["Te", "4e", 0.0351, 0.1643, 0.2542], ["Te", "4e", 0.1827, 0.6431, 0.0722], ["Te", "4e", 0.3395, 0.1197, 0.926], ["Te", "4e", 0.4874, 0.0846, 0.7424], ["O", "4e", 0.0571, 0.6762, 0.9702], ["O", "4e", 0.0637, 0.6466, 0.3444], ["O", "4e", 0.0991, 0.0717, 0.958], ["O", "4e", 0.2062, 0.5226, 0.7666], ["O", "4e", 0.2077, 0.154, 0.7493], ["O", "4e", 0.2439, 0.169, 0.3925], ["O", "4e", 0.321, 0.6544, 0.5836], ["O", "4e", 0.3673, 0.519, 0.0373], ["O", "4e", 0.3856, 0.6033, 0.1885], ["O", "4e", 0.4616, 0.1724, 0.0218], ["O", "4e", 0.4765, 0.224, 0.6649]], "relaxed_in": "r²SCAN", "starting_structure": "a measured one from the Crystallography Open Database"}, "values": {"host_band_gap_eV": 4.07, "stable_charges": null, "transition_levels": [{"charges": "+1/-1", "above_valence_band_eV": null, "below_conduction_band_eV": null}]}, "ground_state": {"method": "r²SCAN", "program": "our DFT code", "energy_above_hull_meV_per_atom": 0, "magnetic_order": "none"}, "notes_on_the_results": {"notes": ["Charges from +1 to −1 were calculated, in a supercell of 136 atoms whose images lie 10.7 Å apart. There, at one mean-value k-point, away from Γ, VASP relaxed ten defect structures with PBEsol, and then, with r²SCAN, the best at each charge that the defect held. A relaxation stops, often at its first step in the second functional, once it is predicted to gain under 4 meV more in the first or 8 meV in the second, and that gain is counted. One that runs out of steps may have up to 50 meV left. The size correction (after Kumagai and Oba) uses a static permittivity of 25 to 30 by axis. Of three sites it is on the one that is lowest at a charge of +1, by 0.34 and 0.73 eV in PBEsol. Its other charges were started only there, and on another site its levels may differ. Of the eleven sites that O has, only three were calculated.", "VASP then ran HSE06 on four of the defect's structures and on the perfect cell, with the atoms held. Those are the states that were stable in r²SCAN or might become so, and the hybrid hasn't tested any other charge. The valence-band top is the perfect cell's highest level, moved by r²SCAN's step from its k-point to the true top, and the gap of 4.1 eV is HSE06's by our DFT code. These values leave out spin–orbit coupling, which narrows the ground state's gap by 0.27 eV.", "The study in r²SCAN has these doubts. At a charge of −1, but for the move of the conduction-band bottom to HSE06's, electrons are bound hardly more deeply than in the perfect crystal, if at all, and may lie on the host. So that charge isn't counted. Whether a charge more negative than +1 is stable isn't known, since that turns on an energy that this method can't give. The hybrid ran only on its structures, so a level beside a charge of −1 isn't settled here either.", "As the Fermi level rises through the gap, the defect's charge seems to go from +1 to −1. (+1/−1) isn't settled, and came out 3.06 eV above the valence-band top and 1.01 eV below the conduction-band bottom. It takes more than one electron at once (negative U), and there the charge 0 lies 0.45 eV higher.", "Counting from the valence-band top, the study from r²SCAN's energies, in the same gap, has (+1/−1) at 2.97 eV. Not all of that study's levels are settled.", "At a charge of +1, it has 2 Te at 2.55 to 3.03 Å, 2 Bi at 2.96 to 3.02 Å and 3 O at 3.00 to 3.03 Å, where O had 2 Te at 1.88 to 3.03 Å, 2 Bi at 2.39 to 2.86 Å and 3 O at 2.77 to 2.82 Å, and lies 0.4 Å off the site, and one Te atom has moved 0.8 Å away from the defect's site. At a charge of −1, it has 2 Te at 2.75 to 3.03 Å, 2 Bi at 2.90 to 2.94 Å and 4 O at 3.03 to 3.24 Å, where O had 2 Te at 1.88 to 3.03 Å, 2 Bi at 2.39 to 2.86 Å and 4 O at 2.77 to 3.44 Å, and lies 0.4 Å off the site, and one Te atom has moved 1.1 Å away from the defect's site.", "The remaining notes are on the crystal's structure and ground state.", "The ground state's band edges weren't searched for again with spin–orbit coupling, so its gap with that may be too wide."]}, "run_times": {"this_property": ["Our DFT code, r²SCAN single point (68 atoms, 12 k-points): 15 s on 16 vCPUs (AMD EPYC).", "Our DFT code, HSE06 single point with band energies (68 atoms, 4 k-points, bands at 3 k-points): 6.6 min on 32 vCPUs (AMD EPYC).", "Our DFT code, r²SCAN single point with band energies (68 atoms, 24 k-points, bands at 4 k-points): 29 s on 16 vCPUs (AMD EPYC).", "Our DFT code, r²SCAN DFPT Γ-point phonons, permittivity and Born charges with their ground state (68 atoms, 12 k-points, further k-points of its own for the field's response): 11 min on 16 vCPUs (AMD EPYC).", "Our DFT code, r²SCAN DFPT Γ-point phonons with their ground state (68 atoms, 40 k-points): 42 min on 16 vCPUs (AMD EPYC).", "pydefect, finite-size charge corrections, 18 runs: 2 to 7 s each on 4 vCPUs, summing to 60 s.", "Its runs, timed or not, include those on the perfect crystal, and the semilocal search for the defect's structures."]}}